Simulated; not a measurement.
{"formula": "Ga3AsTe2Se", "space_group": "Cm", "property": "relaxed structure and formation energy", "method": {"name": "r²SCAN+rVV10", "program": "dft", "known_error": "On compounds with a large volume per atom in our tests, it missed measured formation enthalpies by 0.06 eV per atom and volumes by 1.7% on average. Its competing phases and elements may have used any of our builds. Put on one zero, their energies agreed within 0.13 meV per atom in nine of ten, but about one magnetic run in fifty ended in another state."}, "notes": ["A learned potential took the relaxation's first steps, and DFT finished it. No distortion of lower symmetry was looked for, except any that an order of spins or orbitals brings, so the crystal may be unstable against one.", "The values with spin–orbit coupling rest on a further run, with no atom moved. All the others leave it out.", "The hull is built from a list of measured and predicted phases of these elements, in the same method. Most of those were relaxed by a learned potential and then loosely by DFT, which in a few left the potential's cell as it was.", "A label such as Ga1 counts that element's sites, in the structure's order.", "Our list of phases has no other structure of this formula, so none was compared.", "Without spin–orbit coupling, a narrow gap in r²SCAN+rVV10 of a compound of Sb, Te, Hg or Tl can be too wide as well as too narrow."], "values": {"formation_energy_eV_per_atom": -0.459, "energy_above_hull_meV_per_atom": 17, "cohesive_energy_eV_per_atom": 3.3, "band_gap_eV": 0.94, "gap_is_direct": true, "least_direct_gap_eV": 0.94, "density_g_per_cm3": 5.41, "volume_Å3_per_atom": 27.1, "magnetic_order": "none", "formation_energy_with_spin_orbit_eV_per_atom": -0.455, "band_gap_with_spin_orbit_eV": 0.86, "least_direct_gap_with_spin_orbit_eV": 0.86, "dimensions_of_bonding": 3, "is_polar": true, "nearest_neighbours_Å": {"Ga–Se": 2.34, "Ga–As": 2.44, "Ga–Te": 2.61}, "neighbours": {"Ga1": "1 Se at 2.35 Å, 2 As at 2.48 Å and 1 Te at 2.68 Å [GaSeAs₂Te tetrahedron, angles 101 to 116°]", "Ga2": "1 Se at 2.34 Å, 1 As at 2.49 Å and 2 Te at 2.66 Å [GaSeAsTe₂ tetrahedron, angles 100 to 118°]", "Ga3": "1 As at 2.44 Å and 3 Te (1 at 2.61 and 2 at 2.64 Å) [GaAsTe₃ tetrahedron, angles 101 to 115°]", "As": "4 Ga (1 at 2.44, 2 at 2.48 and 1 at 2.49 Å)", "Te1 and Te2": "3 Ga at 2.61 to 2.68 Å", "Se": "2 Ga at 2.34 and 2.35 Å (103° apart)"}, "shortest_distances_of_other_pairs_Å": {"Ga–Ga": 3.69}, "lowest_mixture_of_other_formulas": [{"formula": "Ga2Te3", "space_group": "Cc", "share_of_atoms": 0.357, "formation_energy_eV_per_atom": -0.382, "structure_is_from": "the Materials Project"}, {"formula": "Ga2TeSe2", "space_group": "I4_1md", "share_of_atoms": 0.357, "formation_energy_eV_per_atom": -0.6, "structure_is_from": "the Materials Project"}, {"formula": "GaAs", "space_group": "F-43m", "share_of_atoms": 0.286, "formation_energy_eV_per_atom": -0.441, "structure_is_from": "the Materials Project"}], "energy_above_that_mixture_meV_per_atom": 17}, "structure": {"cell": {"a": 13.361, "b": 4.065, "c": 7.073, "beta": 99.12}, "sites": [["Ga", "2a", 0, 0, 0], ["Ga", "2a", 0.2358, 0, 0.7912], ["Ga", "2a", 0.4863, 0, 0.527], ["As", "2a", 0.4242, 0, 0.8335], ["Te", "2a", 0.6836, 0, 0.5537], ["Te", "2a", 0.9103, 0, 0.3132], ["Se", "2a", 0.1775, 0, 0.0867]], "relaxed_in": "r²SCAN+rVV10", "before_relaxation": {"source": "a calculated one, made by putting other elements into a structure from the Materials Project or the Crystallography Open Database and relaxing it with the learned potential PET-OMat", "space_group": "Cm", "cell": {"a": 13.613, "b": 4.145, "c": 7.21, "beta": 98.68}, "sites": [["Ga", "2a", 0, 0, 0], ["Ga", "2a", 0.2357, 0, 0.7916], ["Ga", "2a", 0.4883, 0, 0.5288], ["As", "2a", 0.4246, 0, 0.8346], ["Te", "2a", 0.6849, 0, 0.5562], ["Te", "2a", 0.9127, 0, 0.3173], ["Se", "2a", 0.1764, 0, 0.085]]}}, "notes_on_the_results": {"notes": ["Through its 2 As, 1 Te and 1 Se, Ga1 shares corners with 9 Ga (Ga–Se/As/Te–Ga 103 to 113°). Through its 1 As, 2 Te and 1 Se, Ga2 shares corners with 8 Ga (Ga–Se/Te/As–Ga 100 to 113°). Through its 1 As and 3 Te, Ga3 shares corners with 9 Ga (Ga–As/Te–Ga 101 to 112°).", "The formation energy is relative to α-Ga, grey As, trigonal Te and trigonal Se.", "No moments survive from a start with parallel spins.", "The band gap is direct, at Γ."]}, "run_times": {"relaxation_and_ground_state": ["The learned potential PET-MAD, first guess at the structure, which DFT may not use (7 atoms): 12 s on 4 vCPUs (AMD EPYC).", "r²SCAN+rVV10 single point, 3 runs (7 atoms): from 12 s (72 k-points) to 23 s (60 k-points, spin-polarised) on 4 vCPUs (AMD EPYC), summing to 57 s.", "r²SCAN+rVV10 relaxation (7 atoms, 96 k-points, 6 steps): 12 s on 16 vCPUs (AMD EPYC).", "r²SCAN+rVV10 single point with band energies (7 atoms, 128 k-points, bands at 180 k-points): 15 s on 16 vCPUs (AMD EPYC).", "r²SCAN+rVV10 single point with band energies (7 atoms, 128 k-points, bands at 15 k-points): 26 s on 4 vCPUs (AMD EPYC).", "r²SCAN+rVV10+SOC single point with band energies (7 atoms, 72 k-points, bands at 9 k-points): 11 s on 16 vCPUs (AMD EPYC).", "Together these used 16 vCPU-minutes."]}}